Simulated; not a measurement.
{"fragment": "SiF3", "formula": "SiF3", "covered_by": "Si*, 24 in the cell, or 15.2 a nm²", "face": "MnP-type RhSi(011)", "about": "Part of a network of reactions for the thermal atomic layer deposition of RhSi on itself. The slab was cut from the crystal at rev-vdW-DF2's lattice (a = 5.570, b = 3.107, c = 6.393 Å), and is 7.0 Å thick, with its lowest 50% of atoms held and Si outermost. In rev-vdW-DF2 it had the lowest surface energy of 38 endings of 9 low-index faces that aren't polar, each in its smallest cell, at chemical potentials midway between those of the film's equilibria with its two neighbouring solids. In rev-vdW-DF2's tests of this slab with Cl, CO and an adatom, a finer k-mesh than the energies' moved an energy of adsorption by up to 0.02 eV (1.2%), and more held layers by 0.05 eV (3.8%), where the percentages are of those energies' mean size. The film is taken to be this form of the crystal, though it may grow in another, or be amorphous.", "method": "Plane-wave PAW DFT in our DFT code. rev-vdW-DF2 made the structures and vibrations, from starts that learned potentials proposed, and r²SCAN+rVV10, optB88-vdW and RPBE are single points on those structures. optB88-vdW is close kin to rev-vdW-DF2, so their agreement shows little. RPBE has no dispersion, so it binds large fragments too weakly, to the slab and to each other. A star marks what is adsorbed. Energies are electronic, with no zero-point energy unless they say so. PET-MAD ran with D3 dispersion. The slab is Rh48Si48, with its lowest 48 atoms held, in a cell of 1.58 nm² by 25 Å, with a dipole correction. Its k-mesh is 2×2 shifted for structures and 2×2 shifted for energies, which are extrapolated from a Gaussian smearing of 0.2 eV. Each energy had a search for lower electronic states. rev-vdW-DF2's also tested for a magnet, and the other methods have spin only where it found one. In a bond or a structure the slab's atoms are marked (s) and the layer's (l), and z is from the slab's highest atom under the layer alone. Atoms count as bonded within 1.22 times the sum of their covalent radii plus 0.1 Å, and hollows of different stacking aren't told apart. Wavenumbers are with the slab held still, so by the reduced mass the stretch of a bond to one of its atoms is too low, by up to about half where that atom is much the lighter. The layer is held still too, so the stretch of a heavy atom's bond to one of its light atoms can be several times too low. The layer serves as the surface. Its atoms stay near their places in the lowest arrangement found in which all touch the slab, and none of the slab's moves by over about 1.8 Å. Each energy is taken against that layer alone. Whatever the equation names is added to the whole layer. Whether such a layer would form, or last at a process's temperature, isn't tested here.", "the_layer_alone_in_rev-vdW-DF2": {"copies_by_their_bonds": {"Si to 2 Rh and 1 Si": 8, "Si to 1 Si": 7, "Si to 1 Rh and 1 Si": 5, "Si to 1 Rh and 2 Si": 4}, "contacts_of_bonding_length_between_copies": {"Si–Si": 34}}, "known_errors": ["Against 9 binding energies of H, O and small molecules on Ru, Rh and Ir, derived from measurements, the mean absolute error was 0.33 eV (29% of the mean size) in rev-vdW-DF2, 0.49 (43%) in r²SCAN+rVV10, 0.33 (29%) in optB88-vdW and 0.29 (25%) in RPBE. In rev-vdW-DF2, all of them were too strong. RPBE's error is mostly that of NH₃ and two alkanes, which it binds too weakly or not at all. In rev-vdW-DF2, 7 differences between them of over 0.2 eV (0.61 on average) were 25% off, and 100% had the right sign. So rev-vdW-DF2 missed our pass mark (0.2 eV and 25%, with differences under 50% off and 85% right in sign). Trends between faces are barely tested. No measured case had a halogen, a precursor or a large ligand, or was on Mo or a compound.", "That check is of clean faces. Among spectators only two values were checked, water's binding among O on Ru and CO's barrier to burning among O on Rh (with 0.44 of a layer, against the measured 0.5), and the mean absolute error was 0.18 eV (20% of the mean size) in rev-vdW-DF2, 0.33 (37%) in r²SCAN+rVV10, 0.18 (21%) in optB88-vdW and 0.27 (30%) in RPBE. These are too few for a pass.", "A lower arrangement may exist. A fragment that is no step's reactant has seldom had such a start.", "Of 161 random states and tops on covered faces, a search twice as long from another seed found one lower by over 0.1 eV for 29 (18%), by 1.12 eV at most, and only a higher one for 25. It found one for 1 of the 2 that had none.", "In 14 random cases with no spin in the narrower cells, VASP's r²SCAN+rVV10 gave the saddles' heights over their two ends within 0.008 eV of this program's on average (1.0% of their mean size), and 0.04 eV at worst."], "search": "The learned potential PET-MAD relaxed 112 starts, and then 64 changes to the lowest. Another learned potential relaxed the lowest again, with more starts. DFT relaxed 5 of the proposed structures.", "reaction": "3 HF(g) + SiH4(g) → SiF3* + 3.5 H2(g)", "its_energy_eV": {"covered": {"rev-vdW-DF2": -4.52, "r²SCAN+rVV10": -4.83, "optB88-vdW": -4.7, "RPBE": -3.85, "range": "0.98 eV, 22% of their mean size (0.31 eV without RPBE)", "signs": "agree"}, "clean": {"rev-vdW-DF2": -4.81, "r²SCAN+rVV10": -5.19, "optB88-vdW": -4.98, "RPBE": -3.81}}, "rise_from_the_clean_face_eV": {"rev-vdW-DF2": 0.28, "r²SCAN+rVV10": 0.36, "optB88-vdW": 0.28, "RPBE": -0.04, "range": "0.40 eV, 167% of their mean size (0.08 eV without RPBE)", "signs": "differ, but only by RPBE's"}, "in_rev-vdW-DF2": {"bonded": "Si to 1 Si", "bonded_on_the_clean_face": "Si to 2 Rh", "bonds_to_the_slab_Å": {"Si2–Si(l)": [2.34]}, "own_bonds_Å": {"F1–Si2": 1.6, "Si2–F3": 1.6, "Si2–F4": 1.6}, "bader_charge_e": -0.28, "bader_charges_e": {"F1": -0.85, "Si2": 2.27, "F3": -0.85, "F4": -0.85}, "work_function_eV": {"the_layer_alone": 4.76, "with_it": 5.11}, "wavenumbers_cm-1": "21 23 32 144 146 157 290 296 432 787 896 900", "structure_Å": "F1 0.00 0.00 4.65; Si2 1.07 -1.17 4.41; F3 2.34 -0.81 5.29; F4 0.45 -2.51 5.02; Si(l) 1.58 -1.34 2.13"}, "run_times": ["a search for a fragment's layers with the learned potential PET-MAD (132 atoms): 6,828 s on 16 vCPUs (AMD EPYC).", "anneals by molecular dynamics, and relaxations with a learned potential, and not DFT (120 atoms): 67 s on one shared H100.", "relaxations with a learned potential, and not DFT, 2 runs (120 to 124 atoms): 1 to 23 s each on one shared H100.", "rev-vdW-DF2 relaxation of a slab in our DFT code, 10 runs (120 to 124 atoms): 104 to 587 s each on 16 vCPUs (AMD EPYC, Intel Xeon).", "rev-vdW-DF2 single point on a slab in our DFT code, with a search for lower electronic states, 4 runs (120 to 124 atoms): 62 to 384 s each on 16 vCPUs (AMD EPYC, Intel Xeon).", "a search for a fragment's poses with the learned potential PET-MAD (124 atoms): 572 s on 16 vCPUs (Intel Xeon).", "r²SCAN+rVV10 single point on a slab in our DFT code, with a search for lower electronic states, 2 runs (120 to 124 atoms): 136 to 323 s each on 16 vCPUs (AMD EPYC, Intel Xeon).", "optB88-vdW single point on a slab in our DFT code, with a search for lower electronic states, 2 runs (120 to 124 atoms): 39 to 41 s each on 16 vCPUs (AMD EPYC).", "RPBE single point on a slab in our DFT code, with a search for lower electronic states, 2 runs (120 to 124 atoms): 42 to 58 s each on 16 vCPUs (Intel Xeon).", "rev-vdW-DF2 force constants of an adsorbate by finite differences in our DFT code (124 atoms): 464 s on 16 vCPUs (AMD EPYC)."]}